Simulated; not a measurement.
{"formula": "ZrNb2Ga2", "space_group": "P4/mbm", "property": "plasma frequency and Fermi velocity", "method": {"name": "r²SCAN", "program": "The DFT code and BoltzTraP2 26.3.1", "known_error": "In our tests on 28 metals, its plasma frequencies missed the measured ones by 13% in the median and were mostly too high, most of all in the magnets Fe and FeSn, at 1.7 and 2.6 times the measured."}, "notes": ["BoltzTraP2 interpolated the bands from 294 irreducible k-points. The sums over the Fermi surface are at 300 K, without spin–orbit coupling. The plasma frequency is Drude's, unscreened. All electrons are taken to have one mean free path λ, which isn't calculated. Correlations that make electrons heavier are left out."], "structure": {"cell": {"a": 7.103, "c": 3.497}, "sites": [["Zr", "2a", 0, 0, 0], ["Nb", "4h", 0.1748, 0.6748, 0.5], ["Ga", "4g", 0.3765, 0.8765, 0]], "relaxed_in": "r²SCAN", "starting_structure": "a calculated one from the Open Quantum Materials Database"}, "values": {"plasma_frequency_eV": 4.11, "rms_fermi_velocity_1e5_m_per_s": 4.33, "resistivity_times_mean_free_path_1e-16_ohm_m2": 13.1, "lowest_plasma_frequency_eV": 3.22, "highest_plasma_frequency_eV": 5.48, "resistivity_times_mean_free_path_along_best_axis_1e-16_ohm_m2": 7.6, "resistivity_times_mean_free_path_along_worst_axis_1e-16_ohm_m2": 20.5}, "ground_state": {"method": "r²SCAN", "program": "dft", "energy_above_hull_meV_per_atom": 51, "magnetic_order": "none"}, "notes_on_the_results": {"notes": ["The plasma frequency is 3.22 eV in the ab plane and 5.48 along c, with a root mean square of 4.11. On their own k-mesh, these sums have 0.61 states per eV and atom at the Fermi level.", "The resistivity times λ is 20.5 × 10⁻¹⁶ Ω m² in the ab plane and 7.60 along c, with a harmonic mean of 13.1."]}, "run_times": {"this_property": ["r²SCAN single point with band energies (10 atoms, 252 k-points, bands at 54 k-points): 16 s on 4 vCPUs (AMD EPYC).", "r²SCAN single point with band energies, 4 runs (10 atoms, 252 k-points): from 11 s (bands at 130 k-points) to 16 s (bands at 320 k-points) on 16 vCPUs (AMD EPYC), summing to 55 s.", "BoltzTraP2, band interpolation and Boltzmann transport, 3 runs (10 atoms): from 3 s (8 bands, 54 irreducible k-points) to 3 s (7 bands, 294 irreducible k-points) on 4 vCPUs (Intel Xeon), summing to 9 s.", "Together these used 16 vCPU-minutes."]}}